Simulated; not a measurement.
{"formula": "CsGeBrF2", "space_group": "P2_1/m", "property": "refractive index and optical absorption", "method": {"name": "r²SCAN+rVV10 by independent particles, moved to HSE06's gap, without excitons, local fields, phonons or spin–orbit coupling", "program": "dft", "known_error": "In our tests on 54 crystals with direct gaps over 1.2 eV, it missed the refractive index measured below the gap by 3% on average, while Abbe numbers were about a quarter too high, and absorption near the edge was often only half the measured."}, "notes": ["The onsets rest on HSE06's gap, which is too narrow in such halides, and leave out excitons, which lower a real edge and so take back part of that error. In our tests on five, that gap lay from 1.5 eV under the measured edge of absorption to 0.3 above it.", "Coordinates of k are in the reciprocal axes of the conventional cell.", "The remaining notes are on the crystal's structure and ground state.", "The gap of a halide in r²SCAN+rVV10 is typically 25 to 35% too narrow, by our tests."], "values": {"refractive_index_at_long_wavelengths": 1.74, "electronic_permittivity": 3.04, "refractive_index_at_589_nm": 1.79, "refractive_index_at_589_nm_by_polarisation": {"nearly perpendicular to the ab plane": 1.65, "along b": 1.69, "at 3° from a": 2.01}, "birefringence_at_long_wavelengths": 0.298, "birefringence_at_589_nm": 0.365, "abbe_number": 21, "onset_of_direct_absorption_at_1_per_μm_eV": 4.63, "onset_above_band_gap_eV": 0.03, "onset_of_direct_absorption_at_10_per_μm_eV": 4.66, "direct_absorption_at_589_nm_per_μm": 0, "efficiency_of_an_ideal_solar_cell_0.5_μm_thick_by_direct_absorption_percent": 0.0}, "structure": {"cell": {"a": 5.824, "b": 6.508, "c": 7.708, "beta": 112.05}, "sites": [["Cs", "2e", 0.1869, 0.25, 0.3459], ["Ge", "2e", 0.3483, 0.25, 0.8883], ["Br", "2e", 0.7682, 0.25, 0.8445], ["F", "4f", 0.2325, 0.048, 0.7123]], "relaxed_in": "r²SCAN+rVV10", "starting_structure": "a calculated one, made by putting other elements into a structure from the Materials Project or the Crystallography Open Database and relaxing it with the learned potential PET-OMat"}, "ground_state": {"method": "r²SCAN+rVV10", "program": "dft", "energy_above_hull_meV_per_atom": 75, "magnetic_order": "none"}, "notes_on_the_results": {"notes": ["Every transition is moved up by 0.62 eV, which makes the least direct gap 4.62 eV, as in HSE06. The band gap in HSE06 is 4.60 eV, and without phonons nothing is absorbed between the two.", "The transition across r²SCAN+rVV10's least direct gap, at the zone-boundary point k = (0.5, 0, −0.5), is forbidden or nearly so: its Kane energy 2|p|²/m is under 0.01 eV. The first transition at that point whose mean Kane energy is 1 eV or more lies 0.07 eV higher. But absorption is strong just above that gap, so the transition across the least direct gap doesn't describe the edge.", "Some polarisation reaches 1 per μm at 4.62 eV, and at 5.43 eV all of them do, a spread of 0.81 eV. The first polarisation lies along a and the last nearly perpendicular to the ab plane, 87° apart.", "Up to 12 eV, the mean ε₂, smoothed by 0.1 eV, has peaks of 5.2 at 4.8 eV, 2.8 at 7.7 eV and 2.6 at 10.1 eV."]}, "run_times": {"this_property": ["HSE06 single point with band energies (10 atoms, 24 k-points, bands at 4 k-points): 12 s on 16 vCPUs (AMD EPYC).", "r²SCAN+rVV10 single point with independent-particle optics (10 atoms, 72 k-points, 36-point k-mesh for the optics, 93 bands, k·p interpolation between the k-points): 20 s on 4 vCPUs (AMD EPYC).", "r²SCAN+rVV10 single point with independent-particle optics (10 atoms, 72 k-points, 1 k-point for the optics, 25 empty bands): 15 s on 4 vCPUs (AMD EPYC).", "Together these used 5.5 vCPU-minutes."]}}